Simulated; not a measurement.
{"formula": "Sr2GeSb2", "space_group": "P2_1/c", "property": "band gap under pressure", "method": {"name": "r²SCAN+rVV10, from cells of slightly less and more volume with the shape and atoms relaxed, at 0 K", "program": "dft", "known_error": "In our tests of r²SCAN on nine mostly stiff crystals without moments, the gap's dE/d ln V was on average 1.0 eV from the measured one and its dE/dP 7 meV per GPa, though a soft crystal's error per GPa can be many times that."}, "notes": ["The slopes leave out spin–orbit coupling, which can change them."], "caution": "Some of these results are doubtful; see the notes after them.", "values": {"gap_slope_with_pressure_meV_per_GPa": -12.1, "gap_slope_with_log_volume_eV": 0.44, "least_direct_gap_slope_with_log_volume_eV": 0.04, "hydrostatic_bulk_modulus_GPa": 36.3}, "structure": {"cell": {"a": 8.881, "b": 9.68, "c": 7.779, "beta": 105.75}, "sites": [["Sr", "4e", -0.0115, 0.1348, 0.2439], ["Sr", "4e", 0.4838, 0.6622, 0.1116], ["Ge", "4e", 0.3661, 0.0411, 0.9813], ["Sb", "4e", 0.2356, 0.6045, 0.6838], ["Sb", "4e", 0.243, 0.1142, 0.6519]], "relaxed_in": "r²SCAN+rVV10", "starting_structure": "a guess, made by putting other elements into a known structure and scaling its cell"}, "ground_state": {"method": "r²SCAN+rVV10", "program": "dft", "energy_above_hull_meV_per_atom": 36, "band_gap_eV": 0.48, "band_gap_with_spin_orbit_eV": 0.42, "magnetic_order": "none"}, "notes_on_the_results": {"notes": ["With 2% less and more volume (steps of 0.02 in ln V), and the shape and atoms relaxed, the pressure changes by +0.76 and −0.69 GPa, which is a bulk modulus of 36.3 GPa. Each 1% of volume changes a by 0.32%, b by 0.38% and c by 0.30%, and the angles too.", "The r²SCAN+rVV10 gap changes by −8 meV when squeezed and by +10 meV when stretched, so dE/d ln V is 0.44 eV and dE/dP is −12.1 meV per GPa.", "The least direct gap changes by 0 meV when squeezed and by +1 meV when stretched, so its dE/d ln V is 0.04 eV and its dE/dP is −1.1 meV per GPa.", "A slope of under 1 eV in the volume is within the method's error, so even its sign is unsure.", "The remaining notes are on the crystal's structure and ground state.", "In r²SCAN+rVV10, a gap as narrow as this crystal's is often half the real one, or less."]}, "run_times": {"this_property": ["r²SCAN+rVV10 relaxation in a fixed cell, 7 runs (20 atoms, 72 k-points): from 18 s (3 steps) to 1.8 min (5 steps) on 16 vCPUs, summing to 6.0 min.", "r²SCAN+rVV10 single point with band energies, 3 runs (20 atoms, 36 k-points, bands at 58 k-points): 20 to 53 s each on 16 vCPUs, summing to 1.8 min.", "Together these used 2.1 vCPU-hours."]}}